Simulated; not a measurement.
{"formula": "NaLuCl4", "space_group": "Pbcn", "property": "refractive index and optical absorption", "method": {"name": "r²SCAN+rVV10 by independent particles, moved to HSE06's gap, without excitons, local fields, phonons or spin–orbit coupling", "program": "dft", "known_error": "In our tests on 54 crystals with direct gaps over 1.2 eV, it missed the refractive index measured below the gap by 3% on average, while Abbe numbers were about a quarter too high, and absorption near the edge was often only half the measured."}, "notes": ["The onsets rest on HSE06's gap, which is too narrow in such halides, and leave out excitons, which lower a real edge and so take back part of that error. In our tests on five, that gap lay from 1.5 eV under the measured edge of absorption to 0.3 above it.", "Coordinates of k are in the reciprocal axes of the conventional cell.", "The remaining notes are on the crystal's structure and ground state.", "The gap of a halide in r²SCAN+rVV10 is typically 25 to 35% too narrow, by our tests."], "structure": {"cell": {"a": 6.1, "b": 15.686, "c": 6.531}, "sites": [["Na", "4c", 0, 0.181, 0.25], ["Lu", "4c", 0, 0.4271, 0.25], ["Cl", "8d", 0.2371, 0.4495, 0.5766], ["Cl", "8d", 0.2437, 0.3162, 0.0969]], "relaxed_in": "r²SCAN+rVV10", "starting_structure": "a calculated one from the Materials Project"}, "values": {"refractive_index_at_long_wavelengths": 1.71, "electronic_permittivity": 2.93, "refractive_index_at_589_nm": 1.73, "refractive_index_at_589_nm_by_polarisation": {"along a": 1.73, "along b": 1.74, "along c": 1.73}, "birefringence_at_long_wavelengths": 0.015, "birefringence_at_589_nm": 0.017, "abbe_number": 44, "onset_of_direct_absorption_at_1_per_μm_eV": 6.55, "onset_above_band_gap_eV": 0.1, "onset_of_direct_absorption_at_10_per_μm_eV": 6.74, "direct_absorption_at_589_nm_per_μm": 0, "efficiency_of_an_ideal_solar_cell_0.5_μm_thick_by_direct_absorption_percent": 0.0}, "ground_state": {"method": "r²SCAN+rVV10", "program": "dft", "energy_above_hull_meV_per_atom": 0, "magnetic_order": "none"}, "notes_on_the_results": {"notes": ["Every transition is moved up by 0.96 eV, which makes the least direct gap 6.51 eV, as in HSE06. The band gap in HSE06 is 6.45 eV, and without phonons nothing is absorbed between the two.", "The transition across r²SCAN+rVV10's least direct gap, at a point near k = (0, 0, 0.42), is weak: its Kane energy 2|p|²/m is 0.21 eV, as a mean over polarisations (0.62 along a, 0.00 along b and 0.00 along c). That is summed over the 2 transitions within about 0.03 eV of the lowest. The first transition at that point whose mean Kane energy is 1 eV or more lies 0.79 eV higher.", "Some polarisation reaches 1 per μm at 6.53 eV, and at 6.64 eV all of them do, a spread of 0.12 eV. By axis, it is first reached at 6.53 eV along a, 6.55 eV along b and 6.64 eV along c.", "Up to 14 eV, the mean ε₂, smoothed, has peaks of 4.6 at 7.7 eV and 4.5 at 10.4 eV."]}, "run_times": {"this_property": ["HSE06 single point with band energies (24 atoms, 12 k-points, bands at 8 k-points): 50 s on 16 vCPUs (AMD EPYC).", "r²SCAN+rVV10 single point with independent-particle optics (24 atoms, 32 k-points, 142 empty bands): 20 min on 4 vCPUs (AMD EPYC).", "r²SCAN+rVV10 single point with independent-particle optics (24 atoms, 32 k-points, 1 k-point for the optics, 91 empty bands): 26 s on 16 vCPUs (AMD EPYC).", "Together these used 99 vCPU-minutes."]}}